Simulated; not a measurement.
{"formula": "Ca4Mg[B4O6(OH)6](CO3)2", "space_group": "C2/m", "property": "relaxed structure and formation energy", "method": {"name": "r²SCAN+rVV10", "program": "dft", "known_error": "On molecular and organic crystals with hydrogen in our tests, none with a Hubbard U, it put 14 formation energies 0.1 eV per atom below their measured enthalpies, and made volumes 5% too small, on average. Its competing phases and elements may have used any of our builds. Put on one zero, their energies agreed within 0.13 meV per atom in nine of ten, but about one magnetic run in fifty ended in another state."}, "notes": ["The hull is built from a list of measured and predicted phases of these elements, in the same method. Most of those were relaxed by a learned potential and then loosely by DFT, which in a few left the potential's cell as it was.", "A label such as H1 counts that element's sites, in the structure's order.", "Our list of phases has no other structure of this formula, so none was compared.", "The gap in r²SCAN+rVV10 is typically 20 to 30% too narrow, by our tests."], "values": {"formation_energy_eV_per_atom": -2.335, "energy_above_hull_meV_per_atom": 32, "cohesive_energy_eV_per_atom": 5.67, "band_gap_eV": 5.41, "gap_is_direct": false, "least_direct_gap_eV": 5.6, "density_g_per_cm3": 2.82, "volume_Å3_per_atom": 9.18, "magnetic_order": "none", "dimensions_of_bonding": 3, "is_polar": false, "nearest_neighbours_Å": {"H–O": 0.96, "C–O": 1.28, "B–O": 1.4, "Mg–O": 2.0, "Ca–O": 2.37}, "neighbours": {"Ca": "8 O at 2.37 to 2.82 Å", "Mg": "6 O (2 at 2.00 and 4 at 2.10 Å) [MgO₆ octahedron, angles 68 to 112°]", "H1": "1 O at 0.97 Å, facing 2 O at 2.35 Å (O–H···O 151°)", "H2": "1 O at 0.96 Å, facing 1 O at 2.45 Å (O–H···O 117°)", "B1 and B2": "4 O at 1.40 to 1.51 Å", "C": "3 O (1 at 1.28 and 2 at 1.30 Å)", "O1": "1 B at 1.40 Å, 1 Mg at 2.00 Å and 2 Ca at 2.37 Å", "O2": "1 H at 0.97 Å, 1 B at 1.51 Å and 2 Ca at 2.55 Å", "O3": "1 C at 1.28 Å and 2 Ca at 2.43 Å", "O4": "1 H at 0.96 Å, 1 B at 1.47 Å and 1 Ca at 2.37 Å", "O5": "2 B at 1.46 and 1.50 Å (121° apart), 1 Mg at 2.10 Å and 1 Ca at 2.44 Å", "O6": "1 C at 1.30 Å and 3 Ca (1 at 2.42, 1 at 2.54 and 1 at 2.82 Å)"}, "shortest_distances_of_other_pairs_Å": {"Ca–C": 3.01, "Ca–B": 3.1, "Ca–Mg": 3.32, "Ca–Ca": 3.7}, "lowest_mixture_of_other_formulas": [{"formula": "Ca2B4O4(OH)8", "space_group": "P2_1/c", "share_of_atoms": 0.371, "formation_energy_eV_per_atom": -2.116}, {"formula": "CaCO3", "space_group": "Pnma", "share_of_atoms": 0.286, "formation_energy_eV_per_atom": -2.484, "structure_is_from": "the Materials Project"}, {"formula": "CaBO2(OH)", "space_group": "P2_1/c", "share_of_atoms": 0.171, "formation_energy_eV_per_atom": -2.612, "structure_is_from": "the Materials Project"}, {"formula": "Mg2[B2O4(OH)](OH)", "space_group": "P2_1/c", "share_of_atoms": 0.171, "formation_energy_eV_per_atom": -2.466, "structure_is_from": "the Materials Project"}], "energy_above_that_mixture_meV_per_atom": 32}, "measured": ["Measured at an unlisted temperature: a = 17.840 Å, b = 8.380 Å, c = 4.445 Å and β = 102.04° (Burns and Hawthorne, Mineralogical Magazine, 1995; COD 9009498). The relaxed volume is 1.1% smaller. In the measured cell, the relaxed fractional coordinates put every atom but H within 0.16 Å of its measured place, and every H within 0.51 Å. A measured place of H is often rough, above all where it was found with X-rays, which hardly see H and put it too near the atom that it is bonded to.", "Measured: density 2.77 g/cm³ (borcarite, measured specific gravity).", "Measured: volume 9.28 Å³/atom (diffraction)."], "structure": {"cell": {"a": 17.286, "b": 8.53, "c": 4.447, "beta": 101.37}, "sites": [["Ca", "8j", 0.1569, 0.2332, 0.1442], ["Mg", "2a", 0, 0, 0], ["H", "4i", 0.2181, 0, 0.6795], ["H", "8j", 0.0073, 0.3968, 0.2105], ["B", "4h", 0, 0.2288, 0.5], ["B", "4i", 0.099, 0, 0.6141], ["C", "4i", 0.3101, 0, 0.2546], ["O", "4i", 0.1025, 0, 0.303], ["O", "4i", 0.1803, 0, 0.8139], ["O", "4i", 0.3532, 0, 0.0503], ["O", "8j", 0.0455, 0.3271, 0.3255], ["O", "8j", 0.0569, 0.138, 0.7189], ["O", "8j", 0.2128, 0.3679, 0.6491]], "relaxed_in": "r²SCAN+rVV10", "before_relaxation": {"source": "a measured one from the Crystallography Open Database", "space_group": "C2/m", "cell": {"a": 17.84, "b": 8.38, "c": 4.445, "beta": 102.04}, "sites": [["Ca", "8j", 0.1554, 0.2337, 0.1548], ["Mg", "2a", 0, 0, 0], ["H", "4i", 0.212, 0, 0.698], ["H", "8j", 0.005, 0.355, 0.127], ["B", "4h", 0, 0.24, 0.5], ["B", "4i", 0.0948, 0, 0.6171], ["C", "4i", 0.3048, 0, 0.2515], ["O", "4i", 0.0994, 0, 0.3071], ["O", "4i", 0.1743, 0, 0.8236], ["O", "4i", 0.3441, 0, 0.0398], ["O", "8j", 0.0415, 0.3385, 0.3095], ["O", "8j", 0.0551, 0.1427, 0.7204], ["O", "8j", 0.215, 0.3654, 0.6487]]}}, "notes_on_the_results": {"notes": ["DFT reaches this structure both by itself and after a learned potential has taken the relaxation's first steps. No distortion of lower symmetry was looked for, except any that an order of spins or orbitals brings, so the crystal may be unstable against one.", "Through its 8 O, Ca shares edges with 3 Ca, 1 Mg, 1 B and 1 C, and corners with 3 Ca, 3 B and 2 C. Through its 6 O, Mg shares edges with 4 Ca and 2 B, and corners with 6 B. Through its 4 O, B1 shares corners with 4 Ca, 2 Mg and 2 B (B–O–B 121°). Through its 4 O, B2 shares edges with 2 Ca and 1 Mg, and corners with 2 Ca, 1 Mg and 2 B (B–O–B 121°). Through its 3 O, C shares edges with 2 Ca, and corners with 4 Ca.", "The formation energy is relative to fcc Ca, hcp Mg, H₂ molecules, α-rhombohedral B, graphite and O₂ molecules.", "The relaxed crystal is itself among the listed phases, one from the Materials Project, and the Materials Project or the COD lists a sample in its space group.", "No moments survive from a start with parallel spins.", "The band gap is indirect, from the zone-boundary point k = (1, 0, −0.5) to Γ. The least direct gap lies at Γ. Here k is in the reciprocal axes of the conventional cell."]}, "run_times": {"relaxation_and_ground_state": ["The learned potential PET-MAD, first guess at the structure, which DFT may not use (35 atoms): 21 s on 4 vCPUs (AMD EPYC).", "r²SCAN+rVV10 single point, 3 runs (35 atoms): from 9 s (32 k-points, spin-polarised) to 12 s (135 k-points) on 16 vCPUs (AMD EPYC), summing to 30 s.", "r²SCAN+rVV10 relaxation, 2 runs (35 atoms): 16 s (24 k-points, 9 steps) and 22 s (32 k-points, 7 steps) on 16 vCPUs.", "r²SCAN+rVV10 single point with band energies, 3 runs (35 atoms, 32 k-points): from 7 s (bands at 10 k-points) to 14 s (bands at 79 k-points) on 16 vCPUs (AMD EPYC), summing to 29 s.", "Together these used 27 vCPU-minutes."]}}